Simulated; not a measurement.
{"material": "amorphous SiO₂/largely crystalline HfO₂ with an oxide layer of 50% Ca and 50% Sm", "family": "dipole layers between amorphous silica and largely crystalline hafnia", "design": {"dopant": "Sm", "codopant": "Ca", "share": 50}, "added_cations_1e14_per_cm2": {"Ca": 3.63, "Sm": 3.63}, "method": "Learned potentials made this structure. NEP89 quenched the two films, and PET-MAD relaxed them, and then, with every mass set to 25 u, melted the middle of the stack at 5000 K, held it at 3200 K for 4.5 ps, cooled it to 1400 K in 9 ps and then to 100 K, and relaxed it. r²SCAN in our DFT code at 500 eV (PAW, Γ point, dipole correction) then relaxed it for up to 12 steps, towards 0.12 eV/Å. Atoms tagged 0 stayed where the potentials put them, and those tagged 2 moved as one body. The undoped stacks' and crystalline oxides' values were calculated beforehand in our DFT code, with the same PAW files. A threshold shift is the vacuum step of a blank, which is the same stack with a layer of HfO₂, less this stack's. The learned potential is poor for open 4f shells, so it melted Y in place of Sm, and only the DFT relaxation tells the two apart. There Sm is trivalent, with its 4f electrons held in the core, so their levels are left out of the gap.", "check_against_measurements": "This method missed its check: for six elements, differences between mean shifts were 0.32 V off, where 0.25 was allowed and predicting no change gives 0.44. That supports a large change's direction, and not its size. The other quantities are unchecked. No measured shift was compared for Ca. No measured shift was compared for Sm.", "limits": "There is no silicon channel, gate metal or fixed charge, and the layer was put at the interface by hand. The potentials have no explicit long-range electrostatics. PET-MAD's energies favour large dipoles more than r²SCAN's do, so it probably exaggerates differences between layers. The slab's free faces can set its gap. The melt's height is fixed by an assumed volume for each oxide, which the added thickness mostly repeats.", "note": "This is one small glass. Its step scatters from glass to glass by 0.6 to 1.2 V, depending on the layer, so only the mean of many is a prediction. A state's shares are as our DFT code divides it among the atoms, and another division would give other shares.", "caution": "Some of these results are doubtful; see the notes after them.", "zero_of_the_shifts": "The blank only adds HfO₂ to HfO₂, which should shift nothing, yet its vacuum step lies 0.26 ± 0.05 V from that of the stack with no layer, for an unknown cause. So the zero of these shifts is unsure by about that much, and those from the blank were mostly more negative than the measured ones.", "threshold_shift_of_all_cells_V": {"mean": -0.645, "standard_error": 0.078, "cells": 128, "mean_from_the_stack_with_no_layer": -0.38}, "r2SCAN": {"vacuum_step_hafnia_less_silica_eV": 0.285, "slab_gap_eV": 3.871, "highest_filled_state_shares": {"O": 0.95, "Si": 0.0, "Hf": 0.05, "Ca": 0.0, "Sm": 0.0}, "lowest_empty_state_shares": {"O": 0.66, "Si": 0.21, "Hf": 0.02, "Ca": 0.04, "Sm": 0.07}, "threshold_shift_V": -2.14, "largest_force_left_eV_per_angstrom": 0.031, "dopants": {"Ca": {"effective_coordination_number": 4.54, "oxygen_bond_angstrom": 2.327, "share_of_its_oxygens_on_Si": 0.39, "share_of_its_oxygens_on_Hf": 0.61}, "Sm": {"effective_coordination_number": 5.35, "oxygen_bond_angstrom": 2.37, "share_of_its_oxygens_on_Si": 0.4, "share_of_its_oxygens_on_Hf": 0.6}}, "Si_O_Si_bridges": 44, "oxygens_on_one_Si": 8, "O_O_bonds": 0}, "structure_from_the_learned_potentials": {"cell_angstrom": [10.5, 10.5, 29.0], "elements": "O O O O O O O O O O Si O O Si O Si O Si Si Si O O Si O Si Si O O O O O O O O O Si Si Si Si O O O O Si Si Si Si O O O O O O Si O Si Si Si O Si Si O O O Si O O O O O O O Hf O O Hf O O O Hf Hf O Hf O Hf Hf Hf Hf O Hf O O Hf O O O Hf Hf Hf O O O O O O O O O O O O Hf Hf O Hf Hf O O O Hf O O Hf O O O O O Hf O O O O O O Hf O O Hf O O O O Hf O Ca O O Sm Ca O O Sm Sm O O Ca Sm O O Ca O", "tags": "000000101001100110010111001110000001011111110011010100101011101010111111111211222211112211212122112222211112221211221211111121212122122122112222111111111111111111", "positions_angstrom": [[5.554, 1.892, 6.253], [6.562, 4.452, 5.745], [10.26, 9.547, 7.69], [0.335, 1.472, 8.809], [4.855, 10.169, 7.617], [3.696, 0.195, 5.277], [9.292, 6.314, 10.03], [0.95, 10.071, 5.363], [1.835, 8.887, 12.303], [6.982, 8.707, 7.718], [5.445, 3.518, 6.547], [4.816, 7.72, 15.388], [4.562, 1.058, 11.583], [2.313, 3.588, 6.181], [0.058, 5.784, 7.956], [4.69, 6.617, 9.825], [2.468, 5.395, 12.449], [0.138, 5.9, 6.341], [1.889, 1.726, 8.413], [5.016, 9.086, 14.621], [4.656, 7.613, 8.522], [4.766, 7.487, 11.174], [1.96, 9.091, 13.952], [7.814, 3.974, 10.026], [2.177, 0.62, 5.737], [10.296, 10.442, 9.019], [5.867, 6.164, 13.126], [2.125, 1.555, 12.466], [6.58, 1.604, 9.83], [8.821, 9.131, 5.66], [3.919, 3.954, 6.089], [5.776, 3.847, 8.137], [0.394, 7.495, 5.992], [2.238, 0.575, 7.345], [6.264, 9.827, 5.477], [5.801, 0.481, 10.753], [7.304, 8.705, 6.105], [3.127, 1.852, 11.292], [0.306, 5.994, 9.527], [6.654, 3.42, 12.57], [8.806, 0.304, 9.595], [6.04, 5.738, 9.856], [5.702, 8.85, 13.143], [2.552, 4.829, 10.95], [7.601, 5.665, 6.187], [6.919, 4.729, 8.941], [7.997, 1.248, 10.589], [3.473, 9.696, 14.359], [7.612, 5.646, 7.809], [3.398, 5.668, 9.846], [9.173, 5.46, 5.74], [10.049, 7.635, 12.077], [2.057, 3.175, 7.728], [10.387, 9.056, 6.148], [0.418, 9.706, 10.336], [5.102, 0.3, 6.133], [5.956, 7.493, 12.29], [5.566, 8.991, 8.483], [1.056, 4.719, 10.248], [0.776, 8.362, 11.206], [7.916, 3.821, 11.671], [7.103, 7.134, 5.65], [5.956, 10.216, 15.305], [1.957, 2.213, 5.314], [8.812, 6.675, 11.533], [1.336, 4.87, 5.831], [5.652, 9.601, 9.97], [7.471, 7.552, 11.628], [3.456, 3.463, 11.209], [1.185, 7.291, 10.047], [2.756, 1.473, 9.747], [7.155, 0.356, 11.75], [0.744, 3.05, 18.4], [7.939, 1.843, 20.043], [8.397, 5.564, 18.141], [1.327, 7.193, 22.191], [10.234, 7.657, 18.321], [7.897, 9.807, 18.842], [8.326, 5.827, 23.667], [10.077, 4.528, 23.296], [4.829, 1.944, 22.194], [4.829, 5.824, 23.663], [9.506, 3.122, 15.637], [4.753, 1.831, 20.055], [5.494, 3.23, 16.697], [8.016, 3.318, 18.639], [6.575, 9.776, 23.293], [6.579, 4.531, 23.294], [0.158, 3.292, 13.962], [6.657, 6.208, 19.439], [6.575, 8.304, 21.901], [4.162, 4.342, 17.586], [1.326, 1.942, 22.195], [1.038, 2.947, 16.344], [1.325, 8.633, 23.716], [8.324, 0.575, 23.67], [3.088, 8.111, 19.431], [10.034, 9.438, 19.021], [10.074, 9.778, 23.294], [3.078, 3.053, 21.91], [10.077, 3.054, 21.908], [8.324, 8.633, 23.713], [4.83, 3.384, 23.72], [1.414, 7.104, 20.158], [10.019, 10.045, 17.225], [4.641, 2.515, 15.007], [6.058, 6.625, 17.574], [4.823, 0.574, 23.666], [10.077, 8.304, 21.904], [3.076, 8.305, 21.904], [9.486, 2.32, 17.574], [8.326, 7.192, 22.189], [4.212, 6.189, 16.512], [8.394, 7.016, 20.154], [4.826, 7.192, 22.189], [3.078, 4.528, 23.296], [1.488, 7.67, 14.583], [1.327, 5.823, 23.664], [7.549, 3.672, 16.563], [7.652, 6.017, 16.307], [3.033, 7.284, 17.709], [8.556, 1.432, 14.914], [10.223, 5.964, 19.51], [1.392, 4.866, 18.743], [8.327, 3.385, 23.72], [4.742, 6.919, 20.046], [10.074, 5.775, 21.708], [6.318, 4.284, 19.25], [8.327, 1.941, 22.196], [3.094, 5.206, 15.095], [1.326, 3.382, 23.723], [3.069, 0.526, 21.709], [6.461, 1.599, 17.78], [3.077, 5.777, 21.71], [10.072, 0.526, 21.71], [3.105, 0.761, 19.381], [4.826, 8.632, 23.717], [6.574, 0.526, 21.71], [6.425, 0.546, 19.557], [1.568, 2.05, 19.936], [1.324, 0.573, 23.668], [6.578, 5.776, 21.706], [6.579, 3.055, 21.906], [3.075, 9.779, 23.294], [8.173, 7.943, 15.996], [3.569, 4.537, 19.771], [8.688, 5.173, 12.223], [9.522, 5.281, 15.513], [4.665, 4.551, 13.601], [10.421, 8.087, 16.144], [4.5, 9.736, 19.355], [3.021, 1.396, 17.51], [1.134, 5.336, 14.235], [2.502, 1.525, 15.447], [8.815, 2.348, 11.507], [5.792, 5.011, 15.543], [6.526, 1.401, 13.804], [7.868, 10.248, 16.553], [1.066, 10.34, 14.523], [1.679, 9.706, 19.306], [10.482, 1.319, 13.025], [9.715, 3.948, 19.516]]}, "structure_after_r2SCAN": {"cell_angstrom": [10.5, 10.5, 29.0], "elements": "O O O O O O O O O O Si O O Si O Si O Si Si Si O O Si O Si Si O O O O O O O O O Si Si Si Si O O O O Si Si Si Si O O O O O O Si O Si Si Si O Si Si O O O Si O O O O O O O Hf O O Hf O O O Hf Hf O Hf O Hf Hf Hf Hf O Hf O O Hf O O O Hf Hf Hf O O O O O O O O O O O O Hf Hf O Hf Hf O O O Hf O O Hf O O O O O Hf O O O O O O Hf O O Hf O O O O Hf O Ca O O Sm Ca O O Sm Sm O O Ca Sm O O Ca O", "tags": "000000101001100110010111001110000001011111110011010100101011101010111111111211222211112211212122112222211112221211221211111121212122122122112222111111111111111111", "positions_angstrom": [[5.554, 1.892, 6.253], [6.562, 4.452, 5.745], [10.26, 9.547, 7.69], [0.335, 1.472, 8.809], [4.855, 10.169, 7.617], [3.696, 0.195, 5.277], [9.301, 6.358, 9.976], [0.95, 10.071, 5.363], [1.917, 8.848, 12.204], [6.982, 8.707, 7.718], [5.445, 3.518, 6.547], [4.855, 7.679, 15.257], [4.581, 1.073, 11.562], [2.313, 3.588, 6.181], [0.058, 5.784, 7.956], [4.686, 6.601, 9.807], [2.536, 5.388, 12.364], [0.138, 5.9, 6.341], [1.889, 1.726, 8.413], [5.036, 9.062, 14.526], [4.656, 7.613, 8.522], [4.762, 7.421, 11.18], [1.981, 9.024, 13.855], [7.854, 3.98, 9.984], [2.177, 0.62, 5.737], [10.296, 10.442, 9.019], [6.054, 6.191, 13.106], [2.214, 1.646, 12.538], [6.567, 1.583, 9.764], [8.821, 9.131, 5.66], [3.919, 3.954, 6.089], [5.776, 3.847, 8.137], [0.394, 7.495, 5.992], [2.238, 0.575, 7.345], [6.264, 9.827, 5.477], [5.813, 0.478, 10.733], [7.304, 8.705, 6.105], [3.15, 1.865, 11.282], [0.312, 6.005, 9.514], [6.78, 3.379, 12.52], [8.784, 0.273, 9.524], [6.037, 5.722, 9.854], [5.707, 8.879, 13.033], [2.568, 4.825, 10.877], [7.601, 5.665, 6.187], [6.919, 4.729, 8.941], [7.998, 1.248, 10.51], [3.479, 9.653, 14.277], [7.612, 5.646, 7.809], [3.395, 5.655, 9.751], [9.173, 5.46, 5.74], [10.072, 7.661, 12.02], [2.057, 3.175, 7.728], [10.387, 9.056, 6.148], [0.426, 9.726, 10.332], [5.102, 0.3, 6.133], [6.012, 7.499, 12.239], [5.566, 8.991, 8.483], [1.053, 4.719, 10.218], [0.805, 8.358, 11.157], [8.032, 3.811, 11.629], [7.103, 7.134, 5.65], [5.946, 10.194, 15.211], [1.957, 2.213, 5.314], [8.825, 6.716, 11.479], [1.336, 4.87, 5.831], [5.636, 9.587, 9.974], [7.495, 7.612, 11.516], [3.478, 3.457, 11.086], [1.206, 7.303, 9.983], [2.72, 1.432, 9.764], [7.18, 0.37, 11.693], [0.882, 2.79, 18.062], [7.936, 1.679, 19.848], [8.44, 5.361, 17.973], [1.306, 6.981, 21.99], [10.211, 7.46, 18.217], [7.911, 9.66, 18.755], [8.305, 5.616, 23.466], [10.056, 4.316, 23.095], [4.808, 1.732, 21.993], [4.808, 5.613, 23.462], [9.478, 3.06, 15.38], [4.709, 1.655, 19.849], [5.592, 3.236, 16.662], [8.144, 3.09, 18.414], [6.554, 9.565, 23.092], [6.558, 4.32, 23.093], [-0.108, 3.301, 13.604], [6.667, 5.975, 19.259], [6.554, 8.092, 21.7], [4.169, 4.321, 17.454], [1.305, 1.73, 21.994], [1.048, 3.025, 15.908], [1.304, 8.421, 23.515], [8.304, 0.363, 23.469], [3.082, 7.939, 19.269], [10.009, 9.205, 19.012], [10.054, 9.567, 23.093], [3.056, 2.842, 21.708], [10.056, 2.842, 21.707], [8.302, 8.422, 23.512], [4.809, 3.173, 23.519], [1.436, 6.841, 19.955], [10.134, 9.883, 17.244], [4.737, 2.475, 14.963], [6.129, 6.592, 17.453], [4.802, 0.363, 23.465], [10.056, 8.092, 21.703], [3.056, 8.094, 21.703], [9.584, 2.115, 17.271], [8.305, 6.98, 21.988], [4.263, 6.16, 16.423], [8.376, 6.81, 19.962], [4.805, 6.981, 21.988], [3.057, 4.316, 23.095], [1.53, 7.612, 14.479], [1.306, 5.612, 23.463], [7.627, 3.504, 16.319], [7.721, 5.969, 16.163], [2.97, 7.249, 17.488], [8.65, 1.304, 14.656], [10.246, 5.711, 19.312], [1.422, 4.634, 18.454], [8.306, 3.173, 23.519], [4.726, 6.71, 19.838], [10.053, 5.564, 21.507], [6.365, 4.041, 18.852], [8.306, 1.73, 21.995], [3.195, 5.176, 15.005], [1.305, 3.17, 23.522], [3.048, 0.315, 21.508], [6.514, 1.447, 17.587], [3.056, 5.565, 21.508], [10.051, 0.314, 21.51], [3.014, 0.586, 19.28], [4.805, 8.421, 23.516], [6.553, 0.315, 21.508], [6.406, 0.394, 19.365], [1.51, 1.896, 19.807], [1.302, 0.362, 23.467], [6.557, 5.565, 21.505], [6.558, 2.843, 21.706], [3.054, 9.568, 23.093], [8.267, 7.866, 15.856], [3.457, 4.343, 19.6], [8.725, 5.213, 12.15], [9.54, 5.236, 15.387], [4.743, 4.532, 13.482], [10.532, 7.982, 16.109], [4.444, 9.59, 19.124], [2.608, 1.432, 17.472], [1.138, 5.202, 14.208], [2.592, 1.454, 15.211], [8.885, 2.329, 11.361], [5.875, 4.976, 15.481], [6.557, 1.379, 13.771], [7.998, 10.198, 16.428], [1.054, 10.264, 14.366], [1.656, 9.503, 19.276], [10.446, 1.24, 12.909], [9.812, 3.692, 19.279]]}, "notes_on_the_results": {"known_limit": "Where our DFT code holds a lanthanide's 4f shell in the core, it uses pslibrary's PAW files with an added f projector. That projector was set by agreement with VASP, so a repeat in VASP isn't wholly independent. "}, "run_times": ["melt and quench of 2 cells with the learned potential PET-MAD, 64 runs (162 atoms): 2,143 to 5,808 s each on 4 vCPUs (AMD EPYC, Intel Xeon).", "r²SCAN relaxation in our DFT code, 128 runs (162 atoms): 126 to 911 s each on 16 vCPUs (AMD EPYC, Intel Xeon).", "HSE06 single point in our DFT code, 4 runs (162 atoms): 661 to 1,191 s each on 16 vCPUs (AMD EPYC, Intel Xeon)."]}